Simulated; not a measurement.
{"formula": "Ca3GeO4Cl2", "space_group": "Pnma", "property": "relaxed structure and formation energy", "method": {"name": "r²SCAN", "program": "dft", "known_error": "On oxides and halides in our tests, it missed measured formation enthalpies by 0.07 eV per atom and volumes by 1% on average. Its competing phases and elements may have used any of our builds. Put on one zero, their energies agreed within 0.13 meV per atom in nine of ten, but about one magnetic run in fifty ended in another state."}, "notes": ["A learned potential took the relaxation's first steps, and DFT finished it. No distortion of lower symmetry was looked for, except any that an order of spins or orbitals brings, so the crystal may be unstable against one.", "The hull is built from a list of measured and predicted phases of these elements, in the same method. Most of those were relaxed by a learned potential and then loosely by DFT, which in a few left the potential's cell as it was.", "A label such as Ca1 counts that element's sites, in the structure's order.", "The formation energy is relative to fcc Ca, diamond Ge, O₂ molecules and Cl₂ molecules.", "Our list of phases has no other structure of this formula, so none was compared.", "The gap in r²SCAN is typically 20 to 30% too narrow, by our tests."], "structure": {"cell": {"a": 11.614, "b": 10.354, "c": 5.721}, "sites": [["Ca", "4c", 0.0395, 0.25, 0.1006], ["Ca", "8d", 0.165, 0.5807, 0.3831], ["Ge", "4c", 0.2781, 0.25, 0.3216], ["O", "4c", 0.3353, 0.25, 0.6046], ["O", "4c", 0.3973, 0.25, 0.1275], ["O", "8d", 0.1963, 0.1177, 0.222], ["Cl", "8d", 0.0713, 0.0676, 0.7474]], "relaxed_in": "r²SCAN", "before_relaxation": {"source": "a measured one from the Crystallography Open Database", "space_group": "Pnma", "cell": {"a": 11.704, "b": 10.343, "c": 5.708}, "sites": [["Ca", "4c", 0.0398, 0.25, 0.1025], ["Ca", "8d", 0.1636, 0.5801, 0.3821], ["Ge", "4c", 0.2787, 0.25, 0.3212], ["O", "4c", 0.3352, 0.25, 0.6034], ["O", "4c", 0.3966, 0.25, 0.1275], ["O", "8d", 0.1975, 0.1179, 0.2226], ["Cl", "8d", 0.0705, 0.0672, 0.7487]]}}, "values": {"formation_energy_eV_per_atom": -2.781, "energy_above_hull_meV_per_atom": 4, "cohesive_energy_eV_per_atom": 5.19, "band_gap_eV": 5.02, "gap_is_direct": true, "least_direct_gap_eV": 5.02, "density_g_per_cm3": 3.16, "volume_Å3_per_atom": 17.2, "magnetic_order": "none", "dimensions_of_bonding": 3, "is_polar": false, "nearest_neighbours_Å": {"Ge–O": 1.75, "Ca–O": 2.27, "Ca–Cl": 2.79}, "neighbours": {"Ca1": "4 O (1 at 2.27, 2 at 2.38 and 1 at 2.65 Å) and 2 Cl at 2.79 Å [2 more Cl at 3.64 Å]", "Ca2": "4 O at 2.28 to 2.55 Å, 3 Cl (1 at 2.81, 1 at 2.85 and 1 at 3.16 Å) and 1 Ge at 3.13 Å", "Ge": "4 O (1 at 1.75, 2 at 1.76 and 1 at 1.78 Å) [GeO₄ tetrahedron, angles 102 to 120°]", "O1 and O3": "1 Ge at 1.75 to 1.76 Å and 3 Ca at 2.28 to 2.65 Å", "O2": "1 Ge at 1.78 Å and 3 Ca (1 at 2.27 and 2 at 2.36 Å)", "Cl": "4 Ca at 2.79 to 3.16 Å"}, "shortest_distances_of_other_pairs_Å": {"Ca–Ge": 3.05, "Ca–Ca": 3.51}, "lowest_mixture_of_other_formulas": [{"formula": "Ca2GeO4", "space_group": "Pnma", "share_of_atoms": 0.7, "formation_energy_eV_per_atom": -2.803, "structure_is_from": "the Materials Project"}, {"formula": "CaCl2", "space_group": "Pbcn", "share_of_atoms": 0.3, "formation_energy_eV_per_atom": -2.74, "structure_is_from": "the Materials Project"}], "energy_above_that_mixture_meV_per_atom": 4}, "measured": ["Measured at 295 K: a = 11.704 Å, b = 10.343 Å and c = 5.708 Å (Redhammer et al., Acta Crystallographica C, 2007; COD 2016086). The relaxed volume is 0.4% smaller. In the measured cell, the relaxed fractional coordinates put every atom within 0.02 Å of its measured place.", "Measured: volume 17.28 Å³/atom (295 K, diffraction)."], "notes_on_the_results": {"notes": ["Through its 4 O and 2 Cl, Ca1 shares edges with 4 Ca and 2 Ge, and corners with 6 Ca (Ca–O/Cl–Ca 121 to 164°). Through its 4 O and 3 Cl, Ca2 shares edges with 6 Ca and 1 Ge, and corners with 5 Ca and 2 Ge. Through its 4 O, Ge shares edges with 4 Ca, and corners with 4 Ca.", "The relaxed crystal is itself among the listed phases, one from the Materials Project, and the Materials Project or the COD lists a sample in its space group.", "No moments survive from a start with parallel spins.", "The band gap is direct, at Γ."]}, "run_times": {"relaxation_and_ground_state": ["The learned potential PET-MAD, first guess at the structure, which DFT may not use (40 atoms): 13 s on 4 vCPUs (Intel Xeon).", "r²SCAN single point, 2 runs (40 atoms): 17 s (60 k-points) and 18 s (16 k-points, spin-polarised) on 16 vCPUs (AMD EPYC).", "r²SCAN relaxation (40 atoms, 16 k-points, 5 steps): 16 s on 16 vCPUs (AMD EPYC).", "r²SCAN single point with band energies, 2 runs (40 atoms, 16 k-points): 14 s (bands at 4 k-points) and 39 s (bands at 40 k-points) on 16 vCPUs (AMD EPYC).", "Together these used 29 vCPU-minutes."]}}